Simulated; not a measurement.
{"material": "amorphous B₁O₁.₀₉N₀.₂₇ on 4H-SiC", "family": "amorphous insulators on GaN and silicon carbide", "design": {"channel": "4H-SiC", "host": "B", "guest": null, "share": 0.1, "nitrogen": 0.2}, "what": "one cell of amorphous B₁O₁.₀₉N₀.₂₇", "formula": "B58N16O63", "method": "Quenched from the melt with the learned potential PET-MAD, which also gave the vibrations, and relaxed with its cell in r²SCAN (our DFT code). The gap with vibrations is from one snapshot, so its difference from the gap at rest is noisy. A gap is at Γ. It passes over one filled level for every 20 anions, and up to as many empty ones that are spread over fewer than ten atoms. The optical permittivity is from r²SCAN in VASP.", "check_against_measurements": {"summary": "Barriers for holes were compared with 18 photoemission values from three groups, mostly of simple oxides on GaN. A change of insulator within one group's values was 0.63 eV off, against 1.03 eV for predicting no change, but among the metal oxides alone it was hardly better than predicting no change. Barriers for electrons failed the same check (1.6 eV off, no better than no change), and oxynitrides, the interface's own dipole and the other properties are unchecked.", "properties": {"barrier for holes": {"bar": "missed, with an error in a change of 0.63 eV, where 0.5 was allowed and predicting no change gives 1.03", "least_change_taken_as_resolved": "0.65 eV"}}, "failed": {"barrier for electrons": "an error in a change of 1.63 eV, against a bar of 0.50 and 1.60 for predicting no change"}}, "known_limit": "Against 12 measured cases on GaN and SiC, ten of this method's conduction edges were within about 0.8 eV, as often high as low. MgO's was about 3 eV too low, and that of an oxide of Al and Ti 1.5 eV too high. So a change in the barrier for electrons between insulators was no better than predicting none.", "caveats": ["By our own rule, a cell is partly crystallised if its cations' strongest Bragg peak is over half a perfect crystal's. Glassy ones have 0.15 to 0.4 of it, and some lie between.", "The hybrid's gaps of these glasses can miss those of real films by about 2 eV either way. Silica's is 9.9 eV against a measured 8.9 (Afanas'ev and Stesmans, 2000), and MgO's barriers on GaN are 2.3 eV for holes and 0.1 for electrons, against a measured 1.2 and 2.8 (Supardan and colleagues, 2019)."], "quench_ps": 13.8, "partly_crystallised": false, "density_g_cm3": 1.736, "optical_permittivity_zz": 2.284, "gap_ev": {"r2scan": 5.649, "hse06": 6.559, "dielectric_dependent_pbe0": 8.946, "dielectric_dependent_pbe0_with_vibrations": 8.677}, "cations": {"B": {"anions_around": 2.897, "median_bond_angstrom": 1.375}}, "largest_force_left_ev_angstrom": 0.297, "structure_from_learned_potential": {"lattice_angstrom": [[12.375, 0.0, 0.0], [0.0, 12.375, 0.0], [0.0, 0.0, 12.375]], "sites_fractional": [["O", 0.327, 0.321, 0.3704], ["O", 0.1891, 0.0025, 0.9118], ["B", 0.2351, 0.3333, 0.5668], ["O", 0.6993, 0.6938, 0.6881], ["O", 0.9933, 0.7912, 0.2185], ["B", 0.1528, 0.9009, 0.6817], ["O", 0.839, 0.8877, 0.1688], ["B", 0.5838, 0.2131, 0.4967], ["B", 0.1651, 0.476, 0.4615], ["O", 0.3113, 0.8818, 0.093], ["N", 0.6811, 0.0076, 0.1542], ["B", 0.775, 0.2429, 0.2475], ["B", 0.7541, 0.6004, 0.6728], ["B", 0.6682, 0.9657, 0.9334], ["N", 0.0554, 0.7011, 0.8702], ["O", 0.7703, 0.7867, 0.8362], ["B", 0.7423, 0.1289, 0.5903], ["B", 0.4069, 0.1227, 0.1598], ["N", 0.8165, 0.132, 0.5038], ["B", 0.2851, 0.6721, 0.6732], ["N", 0.3069, 0.0588, 0.1729], ["O", 0.2599, 0.8258, 0.4249], ["B", 0.8061, 0.8206, 0.9355], ["O", 0.332, 0.0692, 0.7583], ["B", 0.3177, 0.7602, 0.4929], ["N", 0.1076, 0.1637, 0.9938], ["O", 0.6971, 0.5067, 0.6866], ["N", 0.6309, 0.301, 0.435], ["O", 0.5013, 0.3436, 0.2886], ["B", 0.2789, 0.9469, 0.1776], ["O", 0.6803, 0.5911, 0.293], ["O", 0.7909, 0.3629, 0.7714], ["O", 0.5807, 0.0114, 0.9849], ["B", 0.1956, 0.1054, 0.9419], ["O", 0.4821, 0.1761, 0.4713], ["O", 0.7278, 0.4713, 0.434], ["B", 0.4489, 0.0772, 0.5126], ["B", 0.5878, 0.0363, 0.0912], ["B", 0.1162, 0.28, 0.9839], ["B", 0.6198, 0.3852, 0.9615], ["O", 0.3977, 0.5327, 0.0602], ["B", 0.046, 0.5113, 0.2877], ["O", 0.5073, 0.9854, 0.4956], ["B", 0.8613, 0.7569, 0.4327], ["B", 0.0587, 0.7086, 0.252], ["O", 0.4438, 0.4044, 0.7009], ["B", 0.9698, 0.5649, 0.6864], ["B", 0.7468, 0.4073, 0.6792], ["B", 0.6018, 0.3152, 0.32], ["O", 0.6348, 0.1629, 0.5799], ["B", 0.7985, 0.1316, 0.4022], ["N", 0.7346, 0.4147, 0.9692], ["B", 0.6645, 0.5517, 0.3929], ["B", 0.7318, 0.7895, 0.7336], ["B", 0.1002, 0.4231, 0.968], ["O", 0.6085, 0.0226, 0.3368], ["B", 0.4994, 0.4931, 0.0809], ["O", 0.9994, 0.5294, 0.7853], ["O", 0.7635, 0.0814, 0.6878], ["O", 0.8949, 0.4197, 0.0862], ["O", 0.4043, 0.7141, 0.1501], ["O", 0.9293, 0.6694, 0.452], ["O", 0.2032, 0.6647, 0.7495], ["O", 0.685, 0.9175, 0.4721], ["O", 0.208, 0.9849, 0.6394], ["N", 0.8667, 0.5958, 0.6403], ["B", 0.74, 0.8701, 0.5542], ["B", 0.6646, 0.5524, 0.1901], ["B", 0.7033, 0.3762, 0.4864], ["B", 0.2441, 0.25, 0.3953], ["O", 0.2136, 0.1664, 0.3284], ["O", 0.9895, 0.4198, 0.2581], ["B", 0.3418, 0.1573, 0.8228], ["B", 0.9994, 0.7811, 0.9337], ["O", 0.1093, 0.341, 0.8895], ["O", 0.4048, 0.2445, 0.7949], ["O", 0.3552, 0.0736, 0.5673], ["O", 0.1577, 0.7284, 0.2964], ["B", 0.687, 0.0505, 0.2634], ["B", 0.9395, 0.6233, 0.5506], ["B", 0.6003, 0.9756, 0.4366], ["O", 0.8355, 0.7923, 0.3327], ["O", 0.0364, 0.5856, 0.5968], ["O", 0.5596, 0.5404, 0.1589], ["O", 0.751, 0.5331, 0.127], ["B", 0.7222, 0.9885, 0.7283], ["B", 0.1323, 0.9133, 0.8851], ["B", 0.4994, 0.6542, 0.4593], ["B", 0.3673, 0.6355, 0.0771], ["O", 0.7487, 0.3524, 0.5846], ["O", 0.5869, 0.5948, 0.4615], ["O", 0.1168, 0.3605, 0.0618], ["O", 0.0164, 0.9084, 0.4241], ["B", 0.4081, 0.5035, 0.6893], ["O", 0.623, 0.327, 0.8656], ["O", 0.286, 0.1656, 0.9179], ["B", 0.7303, 0.3636, 0.8621], ["O", 0.5306, 0.4079, 0.0186], ["B", 0.0432, 0.5842, 0.8705], ["N", 0.7453, 0.9009, 0.9943], ["O", 0.0683, 0.8622, 0.616], ["B", 0.1406, 0.7389, 0.7998], ["B", 0.7598, 0.9315, 0.1078], ["O", 0.2174, 0.4419, 0.5485], ["O", 0.0246, 0.6052, 0.2336], ["N", 0.369, 0.5965, 0.6776], ["N", 0.1174, 0.5013, 0.3756], ["O", 0.1974, 0.2586, 0.4945], ["B", 0.3321, 0.7764, 0.0883], ["N", 0.4145, 0.71, 0.4618], ["B", 0.211, 0.8205, 0.3267], ["O", 0.9109, 0.0959, 0.0264], ["O", 0.0507, 0.879, 0.9507], ["B", 0.4003, 0.2972, 0.2895], ["B", 0.7944, 0.4566, 0.0583], ["N", 0.3668, 0.2212, 0.2113], ["N", 0.1594, 0.8543, 0.788], ["O", 0.2198, 0.9087, 0.2606], ["B", 0.3006, 0.0417, 0.6565], ["B", 0.0458, 0.8894, 0.5164], ["O", 0.2931, 0.697, 0.0172], ["N", 0.7236, 0.887, 0.6697], ["O", 0.286, 0.2984, 0.6576], ["O", 0.2742, 0.7516, 0.5963], ["O", 0.8175, 0.7974, 0.5258], ["O", 0.6775, 0.9901, 0.8284], ["O", 0.6816, 0.3053, 0.2426], ["O", 0.0785, 0.5281, 0.959], ["N", 0.7686, 0.1318, 0.2946], ["B", 0.0044, 0.123, 0.0127], ["O", 0.8706, 0.2827, 0.2183], ["B", 0.2791, 0.1494, 0.2421], ["B", 0.9189, 0.3797, 0.1873], ["B", 0.3771, 0.3152, 0.7176], ["O", 0.8972, 0.7701, 0.9739], ["B", 0.8904, 0.822, 0.2402], ["O", 0.5094, 0.1009, 0.1353]]}, "structure_after_r2scan": {"lattice_angstrom": [[11.847, -0.124, 0.057], [-0.124, 13.022, 0.501], [0.057, 0.501, 11.551]], "sites_fractional": [["O", 0.3461, 0.3144, 0.381], ["O", 0.08, 0.0461, 0.8623], ["B", 0.2228, 0.3252, 0.5848], ["O", 0.6596, 0.6449, 0.715], ["O", 0.9954, 0.7909, 0.2043], ["B", 0.1838, 0.9228, 0.6842], ["O", 0.832, 0.885, 0.1684], ["B", 0.6471, 0.1962, 0.4976], ["B", 0.1608, 0.4761, 0.4818], ["O", 0.3822, 0.9181, 0.0906], ["N", 0.6874, 0.0105, 0.1325], ["B", 0.8004, 0.2309, 0.2266], ["B", 0.7304, 0.5693, 0.6903], ["B", 0.6597, 0.9554, 0.9049], ["N", 0.0673, 0.7231, 0.9165], ["O", 0.7221, 0.7526, 0.853], ["B", 0.8024, 0.0774, 0.5673], ["B", 0.4344, 0.1313, 0.1608], ["N", 0.8843, 0.0935, 0.4776], ["B", 0.2864, 0.6858, 0.6991], ["N", 0.3356, 0.0626, 0.1914], ["O", 0.2703, 0.8329, 0.4162], ["B", 0.776, 0.7992, 0.9387], ["O", 0.3271, 0.0596, 0.8153], ["B", 0.3178, 0.7617, 0.4954], ["N", 0.0331, 0.208, 0.9492], ["O", 0.6865, 0.4717, 0.6909], ["N", 0.6858, 0.2864, 0.4259], ["O", 0.5304, 0.3459, 0.298], ["B", 0.312, 0.9581, 0.173], ["O", 0.6103, 0.5763, 0.292], ["O", 0.795, 0.3435, 0.7906], ["O", 0.5886, 0.0243, 0.9487], ["B", 0.1113, 0.1312, 0.9127], ["O", 0.5361, 0.1661, 0.486], ["O", 0.7153, 0.4696, 0.4303], ["B", 0.5019, 0.0749, 0.5471], ["B", 0.5986, 0.0505, 0.0594], ["B", 0.0909, 0.3065, 0.9622], ["B", 0.6001, 0.4001, 0.96], ["O", 0.4041, 0.5988, 0.9831], ["B", 0.0507, 0.523, 0.2921], ["O", 0.5342, 0.9821, 0.5123], ["B", 0.8295, 0.7047, 0.4159], ["B", 0.0627, 0.711, 0.245], ["O", 0.3997, 0.407, 0.7514], ["B", 0.9555, 0.5882, 0.7293], ["B", 0.7585, 0.3898, 0.6872], ["B", 0.6349, 0.3033, 0.3099], ["O", 0.7077, 0.138, 0.5774], ["B", 0.8545, 0.1066, 0.3714], ["N", 0.7198, 0.4247, 0.9754], ["B", 0.6277, 0.5312, 0.4], ["B", 0.6949, 0.7414, 0.7409], ["B", 0.1209, 0.4413, 0.9734], ["O", 0.6298, 0.0319, 0.3326], ["B", 0.4945, 0.5436, 0.0235], ["O", 0.9799, 0.5702, 0.8422], ["O", 0.8052, 0.991, 0.6436], ["O", 0.8935, 0.4316, 0.0853], ["O", 0.4587, 0.7852, 0.9739], ["O", 0.9167, 0.644, 0.4574], ["O", 0.232, 0.7049, 0.8015], ["O", 0.687, 0.887, 0.4452], ["O", 0.284, 0.969, 0.6525], ["N", 0.8507, 0.5864, 0.6676], ["B", 0.71, 0.8113, 0.5307], ["B", 0.6389, 0.5526, 0.1824], ["B", 0.7312, 0.3717, 0.4815], ["B", 0.2549, 0.2485, 0.4066], ["O", 0.2311, 0.1629, 0.3471], ["O", 0.9987, 0.4324, 0.2649], ["B", 0.3141, 0.1509, 0.8607], ["B", 0.9785, 0.7875, 0.9512], ["O", 0.1212, 0.3833, 0.8751], ["O", 0.3828, 0.2368, 0.8402], ["O", 0.4397, 0.0832, 0.6447], ["O", 0.1604, 0.7324, 0.2986], ["B", 0.7069, 0.0506, 0.2439], ["B", 0.9289, 0.6178, 0.5721], ["B", 0.6159, 0.9666, 0.4304], ["O", 0.8211, 0.7408, 0.3034], ["O", 0.0305, 0.6155, 0.6353], ["O", 0.5659, 0.5871, 0.0974], ["O", 0.7343, 0.5016, 0.1629], ["B", 0.723, 0.9275, 0.6954], ["B", 0.0766, 0.9399, 0.8691], ["B", 0.477, 0.6288, 0.4775], ["B", 0.3881, 0.6982, 0.0006], ["O", 0.7872, 0.3532, 0.5846], ["O", 0.5505, 0.5542, 0.4853], ["O", 0.1096, 0.359, 0.0608], ["O", 0.9658, 0.8559, 0.4616], ["B", 0.3711, 0.5024, 0.725], ["O", 0.6103, 0.3221, 0.8858], ["O", 0.2207, 0.1635, 0.93], ["B", 0.7247, 0.3532, 0.8836], ["O", 0.5038, 0.4457, 0.9896], ["B", 0.057, 0.6114, 0.9139], ["N", 0.7317, 0.8915, 0.9811], ["O", 0.1003, 0.9329, 0.6005], ["B", 0.153, 0.7704, 0.838], ["B", 0.7539, 0.9268, 0.095], ["O", 0.2041, 0.4296, 0.5771], ["O", 0.0281, 0.6128, 0.227], ["N", 0.349, 0.5958, 0.6977], ["N", 0.1219, 0.5168, 0.3888], ["O", 0.1894, 0.2648, 0.5001], ["B", 0.3785, 0.8266, 0.0464], ["N", 0.4094, 0.7029, 0.4652], ["B", 0.2194, 0.8212, 0.313], ["O", 0.8171, 0.2001, 0.9925], ["O", 0.9977, 0.8928, 0.9426], ["B", 0.4283, 0.2936, 0.2999], ["B", 0.782, 0.455, 0.0708], ["N", 0.4, 0.2151, 0.2277], ["N", 0.1481, 0.8796, 0.8001], ["O", 0.2284, 0.899, 0.2261], ["B", 0.353, 0.0353, 0.7051], ["B", 0.0317, 0.8941, 0.5281], ["O", 0.3022, 0.7426, 0.0629], ["N", 0.7033, 0.8264, 0.653], ["O", 0.2737, 0.28, 0.6797], ["O", 0.2715, 0.758, 0.6068], ["O", 0.7443, 0.7193, 0.4947], ["O", 0.6636, 0.9547, 0.7881], ["O", 0.6948, 0.2761, 0.2162], ["O", 0.1196, 0.5431, 0.9824], ["N", 0.8045, 0.12, 0.2633], ["B", 0.9181, 0.2, 0.9702], ["O", 0.8972, 0.2867, 0.2226], ["B", 0.3066, 0.145, 0.2625], ["B", 0.9315, 0.388, 0.1904], ["B", 0.3519, 0.3099, 0.7579], ["O", 0.8721, 0.7509, 0.9807], ["B", 0.8839, 0.8036, 0.2249], ["O", 0.5275, 0.1223, 0.0984]]}, "run_times": ["r²SCAN and HSE06 on the channel's crystal in our DFT code (8 atoms): 8 s on 16 vCPUs (Intel Xeon).", "melt, quench and vibrations of the glass with PET-MAD, 6 runs (137 atoms): 1,628 to 3,449 s each on 4 vCPUs (AMD EPYC, Intel Xeon).", "r²SCAN relaxation of the glass in our DFT code, 6 runs (137 atoms): 357 to 791 s each on 16 vCPUs (AMD EPYC, Intel Xeon).", "levels of the glass in our DFT code, once with HSE06 and twice with dielectric-dependent PBE0, 6 runs (137 atoms): 206 to 301 s each on 16 vCPUs (AMD EPYC).", "melt and quench of the insulator on the channel with PET-MAD, 10 runs (309 atoms): 656 to 1,966 s each on 16 vCPUs (AMD EPYC, Intel Xeon).", "r²SCAN relaxation of the stack in our DFT code, 10 runs (405 atoms): 210 to 506 s each on 16 vCPUs (Intel Xeon)."]}